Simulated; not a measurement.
{"formula": "Co5AlO8", "space_group": "R-3m", "property": "altermagnetism and spin splitting", "method": {"name": "r²SCAN+U (U = 2.3 eV on Co)", "program": "dft", "known_error": "Its classing of a given order agreed with a second analysis for all 137 antiferromagnets in our tests, so it is as sure as the calculated order and structure."}, "notes": ["The remaining notes are on the crystal's structure and ground state.", "In our tests on oxides, the gap in r²SCAN with a U missed measured ones by 0.5 eV on average, and was about as often too wide as too narrow.", "r²SCAN+U can choose the wrong magnetic order, or give one to a crystal that really has none."], "values": {"is_altermagnet": false, "largest_spin_moment_within_a_sphere_μB": 2.46}, "structure": {"cell": {"a": 5.738, "c": 13.932}, "sites": [["Co", "6c", 0, 0, 0.3763], ["Co", "9d", 0.5, 0, 0.5], ["Al", "3a", 0, 0, 0], ["O", "6c", 0, 0, 0.2363], ["O", "18h", 0.1473, 0.8527, 0.0868]], "relaxed_in": "r²SCAN+U (U = 2.3 eV on Co)", "starting_structure": "a guess, made by putting other elements into another crystal's structure, and relaxing or resizing it with learned potentials"}, "ground_state": {"method": "r²SCAN+U", "program": "dft", "energy_above_hull_meV_per_atom": 0, "magnetic_order": "antiferromagnetic"}, "notes_on_the_results": {"notes": ["In the calculated order, spins are parallel out to 3.45 Å, and opposed in all of the Co1–Co1 pairs at 3.52 Å. An element's sites are numbered as they come in the structure. The real crystal's pattern can be another.", "It isn't an altermagnet, since a translation takes one spin's atoms to the other's, which makes the two spins' bands the same at every k-point. None of the orders that were searched is one."]}}